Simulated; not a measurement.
{"formula": "Dy2Pd2In", "space_group": "P4/mbm", "property": "electron–phonon coupling and superconductivity", "method": {"name": "Harmonic phonons and their coupling to the electrons by linear response in r²SCAN, without spin–orbit coupling, and then the isotropic Eliashberg equations, with an assumed μ* of 0.13, the conventional value (arXiv:cond-mat/9604124), which we take at the phonons' root mean square energy", "program": "our DFT code", "known_error": "In our tests on 39 superconductors it gave 0.3 to 5.5 times the measured transition temperature, and typically 1.3 times, on 20 its λ was typically 1.5 times the value inferred from experiment, and a few metals that hardly superconduct, or don't, got transitions of up to 12 K, but no crystal in those tests has 4f moments."}, "notes": ["The mesh of phonons stands for a supercell 13 Å wide. The electrons' smearing of 0.4 eV, with which the phonons were calculated, can hide a weak charge-density wave. For the sums over the Fermi surface, the phonons and their coupling were interpolated onto a much denser mesh.", "Spin fluctuations are left out, and if they are strong here they would lower the transition, or remove it. The 4f moments of Dy, which would break the pairs and could remove any transition, are left out.", "A transition temperature of zero means that none was found down to 0.1 K.", "Our own script gets the gap at 0 K, which is Δ and not 2Δ, from the isotropic transition by Mitrović's fit, the coherence length from that gap, and the penetration depth from λ and the plasma energy, as means over directions for a crystal without defects.", "The remaining notes are on the crystal's structure and ground state.", "Dy is calculated as trivalent, with its 4f electrons held in the core, so their moment and levels are left out. Its PAW file is pslibrary's, regenerated with an added f projector that was set by agreement with VASP."], "caution": "Some of these results are doubtful; see the notes after them.", "values": {"electron_phonon_coupling_lambda": 0.39, "lambda_by_the_element_that_moves": {"Dy": 0.16, "Pd": 0.14, "In": 0.09}, "three_lowest_branches_share_of_lambda_percent": 21, "most_strongly_coupled_share_of_the_zone_that_gives_half_of_lambda_percent": 40, "superconducting_temperature_without_4f_moments_K": 0.13, "superconducting_temperature_at_other_mu_star_without_4f_moments_K": {"0.10": 0.33, "0.16": 0}, "superconducting_temperature_anisotropic_without_4f_moments_K": 0.21, "superconducting_temperature_by_mcmillans_formula_without_4f_moments_K": 0.15, "superconducting_temperature_by_allen_and_dynes_formula_without_4f_moments_K": 0.15, "superconducting_gap_without_4f_moments_meV": 0.02, "london_penetration_depth_without_4f_moments_nm": 62, "coherence_length_without_4f_moments_nm": 3900, "sommerfeld_coefficient_with_phonon_enhancement_mJ_per_K2_per_mol_of_formula_units": 7.7, "states_of_both_spins_at_fermi_level_per_eV_per_atom": 0.47, "plasma_energy_eV": 3.8, "root_mean_square_fermi_speed_1e6_m_per_s": 0.5, "coupling_weighted_logarithmic_mean_phonon_energy_meV": 9.4, "coupling_weighted_root_mean_square_phonon_energy_meV": 11, "lambda_times_mean_square_phonon_energy_meV2": 45, "phonon_energy_below_which_half_of_lambda_lies_meV": 9.9, "highest_phonon_energy_meV": 20}, "structure": {"cell": {"a": 7.695, "c": 3.665}, "sites": [["Dy", "4g", 0.1741, 0.6741, 0], ["Pd", "4h", 0.3724, 0.8724, 0.5], ["In", "2b", 0, 0, 0.5]], "relaxed_in": "r²SCAN", "starting_structure": "a calculated one from the Materials Project"}, "ground_state": {"method": "r²SCAN", "program": "our DFT code", "energy_above_hull_meV_per_atom": 0, "magnetic_order_without_4f_moments": "none"}, "notes_on_the_results": {"notes": ["The density of states is averaged over much less than 0.1 eV, and a mean over that range differs from it.", "The anisotropic transition temperature is from equations that let the gap vary over the Fermi surface, and follow the density of states away from the Fermi level. At a quarter of that temperature, the middle 90% of the states at the Fermi level have gaps of 0.017 to 0.047 meV, a spread of 119% of their mean. With a transition under 1 K, that spread is unsure, and isn't among the values.", "With an eighth of the points on the mesh for the Fermi surface, λ comes out within 1%, and the transition within 0.1 K. The full mesh's density of states is within 3% of the converged one. The phonons' own mesh wasn't refined. At q = (0.5, 0, 0) and q = (0.5, 0, 0.5) in the reciprocal axes of the cell that is given, where a distortion would double the primitive cell, the phonons are merely interpolated, so an instability there could be missed.", "The remaining notes are on the crystal's structure and ground state.", "Learned potentials relaxed some other structures of this formula and put them higher, and DFT didn't calculate them, so one may still be lower."]}, "run_times": {"this_property": ["Our DFT code, r²SCAN single point, 2 runs (10 atoms): 7 s (63 k-points) and 15 s (400 k-points) on 4 vCPUs (AMD EPYC).", "Our DFT code, r²SCAN relaxation (10 atoms, 180 k-points, 2 steps): 8 s on 16 vCPUs (AMD EPYC).", "Our DFT code, r²SCAN DFPT electron–phonon coupling with its ground state, Boltzmann resistivity and Eliashberg equations (10 atoms, 216 k-points, 8-point q-mesh, 4,096-point fine k- and q-mesh): 77 min on 60 vCPUs (Intel Xeon).", "Together these used 77 vCPU-hours."]}}